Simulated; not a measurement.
{"formula": "LiMg3Zn", "space_group": "Cmcm", "property": "orbital make-up of the electronic states", "method": {"name": "r²SCAN, with Löwdin's projections of the states", "program": "our DFT code", "known_error": "In our tests on 61 crystals, our DFT code and VASP agreed within 0.05 eV on a centre and 1 point on a share nine times in ten, but another choice of orbitals often changes a share by 10 to 60% of itself, and typically moves a centre by 0.1 eV, or by 0.3 for an early metal's d and 0.7 for a metal's p."}, "notes": ["Our DFT code projects the states on free atoms' orbitals, made orthogonal by Löwdin's method, and our own script averages over energy, so counts and shares are approximate.", "A shell's centre is the mean energy of the middle 80% of its filled states, over all its element's atoms, and its marks are the means around their 10% and 90% points. Its count includes its share of the bonds, so a formally empty shell has one too.", "In our tests against measurement (in arXiv:1505.05245 and arXiv:2007.11150), r²SCAN put the d states of Zn and Cd 1.6 to 3.2 eV too high.", "Energies are from the Fermi level, and states are counted down to −17 eV. A shell may have gaps between its marks, so its centre is a mean and needn't be a level. Weight in a distant band can pull a mark far out, and the centre too.", "Densities of states are of both spins, and are converged to about 5%, except beside narrow peaks and in dips. Those at the Fermi level are averaged over about 0.1 eV, so beside a steep edge they take in its tail."], "caution": "Some of these results are doubtful; see the notes after them.", "values": {"filled_shells": {"Zn 3d": {"electrons_per_atom": 10.0, "centre_eV": -7.55, "lower_mark_eV": -7.6, "upper_mark_eV": -7.5}}, "states_at_the_fermi_level_per_eV_per_atom": 0.23, "mean_states_per_eV_per_atom_in_ranges_from_the_fermi_level": {"−1.5 to 0 eV": 0.32, "−0.3 to 0 eV": 0.24, "0 to 0.3 eV": 0.26, "0 to 1.5 eV": 0.31}, "shares_at_the_fermi_level_percent": {"the rest": 100}, "states_at_the_fermi_level_per_eV_per_atom_of_its_element": {"Zn 3d": 0.002}}, "structure": {"cell": {"a": 4.682, "b": 17.114, "c": 4.678}, "sites": [["Li", "4c", 0, 0.1558, 0.25], ["Mg", "4c", 0, 0.5602, 0.25], ["Mg", "4c", 0, 0.7505, 0.25], ["Mg", "4c", 0, 0.9402, 0.25], ["Zn", "4c", 0, 0.3446, 0.25]], "relaxed_in": "r²SCAN", "starting_structure": "a calculated one from the Alexandria database"}, "ground_state": {"method": "r²SCAN", "program": "our DFT code", "energy_above_hull_meV_per_atom": 13, "magnetic_order": "none"}, "notes_on_the_results": {"notes": ["Within 1.5 eV of the Fermi level the density of states, per eV and atom and averaged over about 0.1 eV, is highest (0.40) at the upper end of that range. Within 1.5 eV of the Fermi level it is lowest (0.23) at the Fermi level.", "The rest of the states lies in shells that aren't named, such as most elements' outer s, or in no orbital, as between the atoms. At the Fermi level it is so large that the named shells are a poor description. Most metals' empty p shells aren't projected on, so their neighbours' counts and shares take in part of that weight."]}, "run_times": {"this_property": ["Our DFT code, r²SCAN single point with density of states (10 atoms, 8×8×8 k-mesh, 3,150-point k-mesh for the density of states): 39 s on 16 vCPUs (Intel Xeon)."]}}